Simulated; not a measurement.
{"formula": "C12H19NO3", "space_group": "P1", "property": "Bader charges", "method": {"name": "r²SCAN+rVV10, with Bader's analysis of the density", "program": "our DFT code", "known_error": "In our tests on over 100 crystals, our DFT code's and VASP's mean charges of an element differed by 0.01 e in the median, and by about 0.3 e at most, in perchlorates, where our DFT code's match a calculation with all the electrons."}, "notes": ["Sites are numbered by element in the order of the structure's list, and are given only where an element's atoms differ by 0.05 e or more.", "A Bader charge is not an oxidation state: in a salt it's usually smaller, and in an alloy it also counts how the atoms share the space.", "Our own script averages the atoms' charges, and gives any maximum of the density on a bond between two like atoms of a non-metal or metalloid to those atoms.", "The remaining notes are on the crystal's structure and ground state.", "In a crystal of molecules, the gap in r²SCAN+rVV10 was typically 35 to 45% narrower than by G₀W₀ in our tests."], "values": {"mean_charges_e": {"C": 0.21, "H": 0.13, "O": -1.25, "N": -1.15}, "charges_of_unlike_sites_e": {"C1": -0.05, "C2": -0.03, "C3": 0.58, "C4": -0.07, "C5": -0.05, "C6": 1.71, "C7": 0.32, "C8": -0.05, "C9": 0.27, "C10": -0.02, "C11": -0.05, "C12": -0.06, "C13": -0.05, "C14": -0.05, "C15": 0.58, "C16": -0.05, "C17": 0.33, "C18": -0.06, "C19": 0.3, "C20": -0.05, "C21": -0.04, "C22": 1.71, "C23": -0.05, "C24": -0.06, "H1": 0.03, "H2": 0.03, "H3": 0.05, "H4": 0.52, "H5": 0.05, "H6": 0.03, "H7": 0.03, "H8": 0.06, "H9": 0.06, "H10": 0.07, "H11": 0.63, "H12": 0.03, "H13": 0.52, "H14": 0.01, "H15": 0.08, "H16": 0.07, "H17": 0.04, "H18": 0.06, "H19": 0.05, "H20": 0.03, "H21": 0.03, "H22": 0.52, "H23": 0.04, "H24": 0.05, "H25": 0.04, "H26": 0.06, "H27": 0.06, "H28": 0.03, "H29": 0.63, "H30": 0.07, "H31": 0.08, "H32": 0.03, "H33": 0.52, "H34": 0.06, "H35": 0.07, "H36": 0.04, "H37": 0.02, "H38": 0.03, "O1": -1.28, "O2": -1.29, "O3": -1.2, "O4": -1.28, "O5": -1.28, "O6": -1.2}, "mean_basin_volumes_Å3": {"C": 9.7, "H": 5.9, "O": 16.6, "N": 10.3}}, "structure": {"cell": {"a": 5.873, "b": 10.498, "c": 11.197, "alpha": 109.56, "beta": 103.11, "gamma": 104.65}, "sites": [["C", "1a", 0, 0, 0], ["C", "1a", 0.0035, 0.6617, 0.7322], ["C", "1a", 0.0801, 0.996, 0.1369], ["C", "1a", 0.0974, 0.1149, 0.5111], ["C", "1a", 0.0801, 0.0972, 0.8398], ["C", "1a", 0.1145, 0.4035, 0.3383], ["C", "1a", 0.1362, 0.8584, 0.127], ["C", "1a", 0.1604, 0.0916, 0.9643], ["C", "1a", 0.2054, 0.7215, 0.2683], ["C", "1a", 0.356, 0.8538, 0.0791], ["C", "1a", 0.4515, 0.4743, 0.9306], ["C", "1a", 0.4637, 0.4675, 0.8062], ["C", "1a", 0.6078, 0.4277, 1.0057], ["C", "1a", 0.635, 0.4158, 0.7559], ["C", "1a", 0.6535, 0.4135, 0.6222], ["C", "1a", 0.6777, 0.9199, 0.785], ["C", "1a", 0.743, 0.5682, 0.6309], ["C", "1a", 0.7598, 0.9122, 0.9081], ["C", "1a", 0.7679, 0.6912, 0.4752], ["C", "1a", 0.7746, 0.373, 0.9547], ["C", "1a", 0.7881, 0.3676, 0.8306], ["C", "1a", 0.8295, 0.0143, 0.428], ["C", "1a", 0.8374, 0.0132, 0.7507], ["C", "1a", 0.8544, 0.2897, 0.2632], ["H", "1a", 0.0182, 0.6511, 0.827], ["H", "1a", 0.044, 0.7758, 0.753], ["H", "1a", 0.0371, 0.6317, 0.1943], ["H", "1a", 0.044, 0.8784, 0.2999], ["H", "1a", 0.1087, 0.2162, 0.5862], ["H", "1a", 0.1434, 0.6269, 0.6946], ["H", "1a", 0.1957, 0.0612, 0.5612], ["H", "1a", 0.1944, 0.1371, 0.4435], ["H", "1a", 0.2073, 0.1693, 0.8138], ["H", "1a", 0.2186, 0.7267, 0.3685], ["H", "1a", 0.2741, 0.2058, 0.2457], ["H", "1a", 0.3165, 0.8621, 0.9829], ["H", "1a", 0.3607, 0.9422, 0.3302], ["H", "1a", 0.3937, 0.7545, 0.0666], ["H", "1a", 0.3721, 0.7078, 0.2481], ["H", "1a", 0.3479, 0.159, 0.0348], ["H", "1a", 0.3151, 0.5123, 0.9677], ["H", "1a", 0.3344, 0.4986, 0.7461], ["H", "1a", 0.5233, 0.9455, 0.1512], ["H", "1a", 0.4645, 0.3576, 0.546], ["H", "1a", 0.4884, 0.8532, 0.7158], ["H", "1a", 0.5635, 0.4797, 0.4213], ["H", "1a", 0.5937, 0.4312, 0.1016], ["H", "1a", 0.6061, 0.6171, 0.6544], ["H", "1a", 0.6358, 0.8381, 0.9336], ["H", "1a", 0.6204, 0.73, 0.4968], ["H", "1a", 0.7521, 0.6682, 0.371], ["H", "1a", 0.7122, 0.3386, 0.2521], ["H", "1a", 0.739, 0.2415, 0.5371], ["H", "1a", 0.7716, 0.0216, 0.656], ["H", "1a", 0.8109, 0.2287, 0.3225], ["H", "1a", 0.8385, 0.2146, 0.1642], ["H", "1a", 0.8833, 0.5218, 0.4722], ["H", "1a", 0.8944, 0.3336, 1.0106], ["H", "1a", 0.9175, 0.325, 0.7903], ["H", "1a", 0.9506, 0.773, 0.5412], ["H", "1a", 0.922, -0.0071, 0.1745], ["H", "1a", 0.9672, 0.7635, 0.0602], ["O", "1a", 0.1469, 0.5175, 0.4355], ["O", "1a", 0.2922, 0.3759, 0.3004], ["O", "1a", 0.2976, 0.1122, 0.2308], ["O", "1a", 0.6531, 0.0556, 0.4516], ["O", "1a", 0.7951, 0.8933, 0.3381], ["O", "1a", 0.8196, 0.3482, 0.5798], ["N", "1a", 0.1897, 0.8585, 0.2642], ["N", "1a", 0.7375, 0.556, 0.4938]], "relaxed_in": "r²SCAN+rVV10", "starting_structure": "a measured one from the Crystallography Open Database"}, "ground_state": {"method": "r²SCAN+rVV10", "program": "our DFT code", "energy_above_hull_meV_per_atom": 118, "magnetic_order": "none"}, "notes_on_the_results": {"notes": ["The basins leave out 3% of the cell, where the density is under 0.001 electrons per bohr³.", "The remaining notes are on the crystal's structure and ground state.", "Its volume ends 6% smaller than in the measured structure from which it began. The calculation leaves out thermal and zero-point expansion."]}, "run_times": {"this_property": ["Our DFT code, r²SCAN+rVV10 single point with Bader charges (70 atoms, 80 k-points): 81 s on 16 vCPUs (Intel Xeon)."]}}